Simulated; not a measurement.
{"formula": "TlMnF4", "space_group": "C2/c", "property": "phonon spectrum", "method": {"name": "harmonic phonons by finite displacements in r²SCAN+U", "program": "The DFT code for the forces and phonopy 4.13 for the interpolation, with our own scripts for the force constants and sums", "known_error": "In our tests of r²SCAN on magnetic insulators, mostly with a U, the highest optical frequency at Γ, without any longitudinal shift, was typically 1% from the measured one and at worst 35% (17 crystals), and the entropy, which lacks the spins' part, up to 22% too low (4)."}, "notes": ["The force constants are from frozen waves at 6 distinct wavevectors, on a superlattice that is at least 10 Å across.", "The LO–TO splitting is from Born charges and ε∞ found by perturbation theory with PBEsol+U, on the crystal as relaxed in PBEsol+U, with a U of 3.9 eV on Mn, so the longitudinal modes and the highest frequency are less sure than the rest.", "The optical frequencies at Γ are without the shift of the longitudinal modes.", "The sums over the modes are given whether or not the crystal survives to each temperature, and leave out anharmonicity, thermal expansion and the spins' part.", "An instability between the calculated wavevectors could be missed, as could a weak one to a uniform strain.", "The Debye temperature is that of a Debye spectrum with the same mean frequency, and can lie far from the usual one, which rests on the sound waves.", "The dispersion's lines are in the reciprocal axes of the conventional cell, and run from Γ up to the wave that doubles the primitive cell. A point with * is interpolated, which is least sure for the lowest branches, and can make a real mode imaginary. At ζ = 0 the longitudinal modes have their shift for that direction.", "Wavevectors q are in the reciprocal axes of the conventional cell.", "The vibrations are calculated without spin–orbit coupling, which can shift them with such heavy atoms.", "The remaining notes are on the crystal's structure and ground state.", "In our tests on five chlorides and bromides, the gap in r²SCAN with a U was up to 1.5 eV too narrow. We have tested no fluoride, whose gap may be several eV too narrow.", "r²SCAN+U can choose the wrong magnetic order, or give one to a crystal that really has none."], "caution": "The crystal's structure or ground state is in some doubt; see the notes after the results.", "structure": {"cell": {"a": 13.368, "b": 5.402, "c": 5.414, "beta": 111.93}, "sites": [["Tl", "4e", 0, 0.229, 0.25], ["Mn", "4c", 0.25, 0.25, 0], ["F", "8f", 0.1098, 0.3537, 0.9089], ["F", "8f", 0.2082, 0.0686, 0.6826]], "relaxed_in": "r²SCAN+U (U = 1.7 eV on Mn)", "starting_structure": "a calculated one from the Materials Project"}, "values": {"has_imaginary_modes": false, "highest_frequency_cm-1": 672, "optical_frequencies_at_gamma_cm-1": [29, 37, 52, 59, 63, 73, 84, 98, 115, 142, 154, 155, 169, 171, 184, 187, 218, 235, 243, 259, 264, 275, 276, 309, 310, 385, 405, 527, 538, 543, 544, 574, 589], "highest_longitudinal_frequency_at_gamma_cm-1": 659, "frequencies_at_zone_boundary_cm-1": {"q = (1, 0, 0)": [20, 27, 37, 38, 50, 56, 58, 60, 81, 104, 107, 109, 120, 156, 157, 163, 169, 170, 186, 229, 237, 244, 250, 271, 278, 284, 306, 314, 384, 432, 520, 542, 542, 545, 564, 672], "q = (1/2, 1/2, 1/2)": [20, 21, 35, 38, 58, 67, 75, 85, 88, 100, 101, 116, 140, 144, 152, 158, 174, 182, 185, 199, 235, 236, 271, 275, 275, 290, 312, 322, 404, 418, 528, 536, 547, 550, 573, 593], "q = (1, 0, 1/2)": [24, 24, 44, 44, 50, 50, 71, 71, 100, 100, 118, 118, 134, 134, 164, 164, 171, 171, 198, 198, 256, 256, 269, 269, 284, 284, 296, 296, 403, 403, 503, 503, 583, 583, 594, 594], "q = (1/2, 1/2, 0)": [35, 36, 37, 40, 49, 57, 64, 80, 94, 100, 118, 123, 137, 142, 152, 161, 169, 186, 192, 196, 257, 262, 271, 272, 284, 285, 296, 306, 404, 410, 500, 501, 577, 579, 583, 591], "q = (0, 0, 1/2)": [37, 37, 44, 44, 50, 50, 83, 83, 96, 96, 108, 108, 136, 136, 151, 151, 184, 184, 199, 199, 256, 256, 268, 268, 276, 276, 304, 304, 410, 410, 503, 503, 581, 581, 590, 590]}, "dispersion_cm-1": {"(ζ, 0, 0)": {"ζ = 0": [0, 0, 0, 29, 37, 52, 59, 63, 84, 98, 115, 116, 142, 154, 155, 169, 171, 184, 189, 218, 235, 244, 259, 264, 275, 276, 309, 313, 385, 405, 527, 542, 543, 544, 589, 659], "ζ = 1/2*": [14, 21, 32, 36, 46, 51, 58, 60, 81, 101, 103, 119, 131, 155, 156, 167, 171, 176, 188, 224, 236, 244, 254, 267, 277, 280, 308, 313, 385, 418, 524, 542, 543, 544, 578, 666], "ζ = 1": [20, 27, 37, 38, 50, 56, 58, 60, 81, 104, 107, 109, 120, 156, 157, 163, 169, 170, 186, 229, 237, 244, 250, 271, 278, 284, 306, 314, 384, 432, 520, 542, 542, 545, 564, 672]}, "(0, ζ, 0)": {"ζ = 0": [0, 0, 0, 29, 37, 52, 59, 73, 83, 84, 98, 115, 142, 154, 155, 169, 171, 184, 187, 218, 243, 259, 264, 275, 276, 289, 310, 321, 385, 405, 527, 538, 543, 563, 574, 609], "ζ = 1/2*": [32, 37, 39, 42, 48, 58, 58, 84, 92, 102, 115, 126, 137, 143, 148, 163, 168, 188, 191, 196, 254, 265, 267, 276, 278, 292, 296, 308, 398, 415, 498, 505, 568, 576, 584, 601], "ζ = 1": [20, 27, 37, 38, 50, 56, 58, 60, 81, 104, 107, 109, 120, 156, 157, 163, 169, 170, 186, 229, 237, 244, 250, 271, 278, 284, 306, 314, 384, 432, 520, 542, 542, 545, 564, 672]}, "(0, 0, ζ)": {"ζ = 0": [0, 0, 0, 29, 52, 58, 59, 63, 80, 84, 98, 115, 142, 154, 155, 169, 171, 184, 190, 218, 235, 259, 262, 275, 276, 278, 309, 310, 385, 405, 527, 543, 544, 570, 589, 605], "ζ = 1/4*": [29, 30, 34, 35, 51, 58, 72, 74, 79, 96, 101, 121, 122, 150, 151, 165, 178, 184, 188, 212, 243, 260, 263, 270, 275, 285, 301, 309, 396, 409, 514, 518, 568, 577, 587, 600], "ζ = 1/2": [37, 37, 44, 44, 50, 50, 83, 83, 96, 96, 108, 108, 136, 136, 151, 151, 184, 184, 199, 199, 256, 256, 268, 268, 276, 276, 304, 304, 410, 410, 503, 503, 581, 581, 590, 590]}}, "density_of_states": {"bin_width_cm-1": 40, "percent_of_modes": [9, 12, 11, 11, 11, 3, 12, 9, 0, 1, 4, 0, 4, 4, 8, 1, 0]}, "mean_frequency_cm-1": 237, "mean_frequency_by_element_cm-1": {"Tl": 45, "Mn": 299, "F": 269}, "debye_temperature_of_the_mean_frequency_K": 454, "widest_gap_cm-1": 63, "branch_groups": [{"branches": 28, "range_cm-1": [0, 322], "kinetic_energy_percent": {"F": 63, "Tl": 21, "Mn": 15}}, {"branches": 2, "range_cm-1": [384, 432], "kinetic_energy_percent": {"F": 99}}, {"branches": 6, "range_cm-1": [495, 672], "kinetic_energy_percent": {"F": 72, "Mn": 28}}], "zero_point_energy_meV_per_atom": 44.0, "vibrational_free_energy_meV_per_atom": {"50 K": 43, "100 K": 38, "200 K": 19, "298 K": -9, "600 K": -137, "1000 K": -363}, "vibrational_entropy_J_per_K_mol_atoms": {"50 K": 5.5, "100 K": 12.5, "200 K": 23.7, "298 K": 31.8, "600 K": 47.9, "1000 K": 60.3}, "isochoric_heat_capacity_J_per_K_mol_atoms": {"50 K": 7.3, "100 K": 13.0, "200 K": 19.0, "298 K": 21.6, "600 K": 24.0, "1000 K": 24.6}, "isochoric_specific_heat_at_298_K_J_per_g_K": 0.387, "mean_on_site_force_constant_N_per_m": {"Tl": 32, "Mn": 403, "F": 110}, "rms_displacement_along_one_axis_at_298_K_Å": {"Tl": 0.165, "Mn": 0.096, "F": 0.143}, "rms_displacement_along_one_axis_at_0_K_Å": {"Tl": 0.046, "Mn": 0.042, "F": 0.071}, "rms_displacement_by_axis_at_298_K_Å": {"Tl": {"a": 0.164, "b": 0.14, "c": 0.184}, "Mn": {"a": 0.099, "b": 0.092, "c": 0.095}, "F": {"a": 0.144, "b": 0.142, "c": 0.146}}}, "ground_state": {"method": "r²SCAN+U", "program": "dft", "energy_above_hull_meV_per_atom": 0, "magnetic_order": "ferromagnetic", "kind_of_order_is_decided_in_this_method": false}, "notes_on_the_results": {"notes": ["The zone's boundary is listed only where a wave doubles the cell. The softest mode there has 96% of its kinetic energy on Tl, and moves the atoms mostly along c. Tl moves furthest.", "The forces are those of its calculated ferromagnetic order at 0 K.", "The remaining notes are on the crystal's structure and ground state.", "The magnetic order is undecided, since the lowest states are too close to rank with confidence.", "The gap depends on the order: in r²SCAN+U and on the same k-points, another state, with opposed spins and no net moment, has a gap that is 0.13 eV wider."]}, "run_times": {"this_property": ["r²SCAN+U single point (12 atoms, 128 k-points, spin-polarised): 38 s on 4 vCPUs (AMD EPYC).", "r²SCAN+U single point, 90 runs (spin-polarised): from 14 s (12 atoms, 128 k-points) to 45 s (24 atoms, 64 k-points) on 16 vCPUs (AMD EPYC), summing to 44 min.", "PBEsol+U single point, 4 runs (12 atoms, spin-polarised): from 4 s (32 k-points, light settings) to 20 s (60 k-points) on 4 vCPUs, summing to 46 s.", "PBEsol+U search for the lowest filling of the orbitals, 2 runs (12 atoms, 16 k-points, spin-polarised, light settings): 4 to 5 s each on 4 vCPUs (Intel Xeon).", "PBEsol+U relaxation, 2 runs (12 atoms, spin-polarised): 10 s (60 k-points, 8 steps) and 11 s (243 k-points, 2 steps) on 16 vCPUs (Intel Xeon).", "PBEsol+U single point with band energies (12 atoms, 243 k-points, bands at 118 k-points, spin-polarised): 34 s on 4 vCPUs (Intel Xeon 6975P-C).", "PBEsol+U single point with band energies, 2 runs (12 atoms, 243 k-points, spin-polarised): 12 s (bands at 34 k-points) and 18 s (bands at 51 k-points) on 16 vCPUs.", "PBEsol+U DFPT permittivity and Born charges with their ground state (12 atoms, 100 k-points, further k-points of its own for the field's response, spin-polarised): 33 s on 16 vCPUs (AMD EPYC).", "phonopy, phonon spectrum and thermal properties from given force constants (12 atoms): 5 s on 4 vCPUs (AMD EPYC).", "phonopy, phonon density of states from given force constants (12 atoms): 3 s on 4 vCPUs (AMD EPYC).", "phonopy, phonon dispersion from given force constants (12 atoms): 2 s on 4 vCPUs (AMD EPYC).", "Together these used 12 vCPU-hours."]}}